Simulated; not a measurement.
{"formula": "TiV3O8", "space_group": "Cc", "property": "band gap and magnetic moments under pressure", "method": {"name": "r²SCAN+U (U = 1.4 eV on Ti and 1 eV on V), from cells of slightly less and more volume with the shape and atoms relaxed, at 0 K", "program": "dft", "known_error": "In our tests of r²SCAN on nine mostly stiff crystals without moments, the gap's dE/d ln V was on average 1.0 eV from the measured one and its dE/dP 7 meV per GPa, though a soft crystal's error per GPa can be many times that, and those tests say nothing of a magnet's slopes."}, "notes": ["The remaining notes are on the crystal's structure and ground state.", "r²SCAN+U can choose the wrong magnetic order, or give one to a crystal that really has none.", "A U can give moments to a compound with one d electron that really has none, as it does the metal SrVO₃, and VO₂, whose ions really pair."], "structure": {"cell": {"a": 12.207, "b": 3.712, "c": 12.876, "beta": 107.42}, "sites": [["Ti", "4a", 0, 0.005, 0], ["V", "4a", 0.0869, 0.0465, 0.2916], ["V", "4a", 0.2915, 0.0505, 0.9815], ["V", "4a", 0.3818, 0.0007, 0.2733], ["O", "4a", 0.0519, 0.4941, 0.7898], ["O", "4a", 0.0569, 0.0002, 0.14], ["O", "4a", 0.1335, 0.0014, 0.4539], ["O", "4a", 0.2467, -0.0047, 0.8243], ["O", "4a", 0.3221, 0.497, 0.4901], ["O", "4a", 0.3248, -0.0005, 0.1399], ["O", "4a", 0.4246, 0.4984, 0.8105], ["O", "4a", 0.4531, 0.0036, 0.9672]], "relaxed_in": "r²SCAN+U (U = 1.4 eV on Ti and 1 eV on V)", "starting_structure": "a calculated one from the Alexandria database"}, "values": {"gap_slope_with_pressure_meV_per_GPa": -30.7, "gap_slope_with_log_volume_eV": 5.16, "least_direct_gap_slope_with_log_volume_eV": 3.41, "log_moment_slope_with_log_volume": 0.34, "hydrostatic_bulk_modulus_GPa": 168}, "ground_state": {"method": "r²SCAN+U", "program": "dft", "energy_above_hull_meV_per_atom": 18, "band_gap_eV": 0.39, "magnetic_order": "ferromagnetic"}, "notes_on_the_results": {"notes": ["With 1% less and more volume (steps of 0.01 in ln V), and the shape and atoms relaxed, in the same magnetic order, the pressure changes by +1.74 and −1.63 GPa, which is a bulk modulus of 168 GPa. Each 1% of volume changes a by 0.31%, b by 0.42% and c by 0.24%, and the angles too.", "The r²SCAN+U gap changes by −51 meV when squeezed and by +52 meV when stretched, so dE/d ln V is 5.16 eV and dE/dP is −30.7 meV per GPa.", "The least direct gap changes by −34 meV when squeezed and by +34 meV when stretched, so its dE/d ln V is 3.41 eV and its dE/dP is −20.2 meV per GPa.", "The integral of the spin density's size, which is 0.32 μB per atom, changes by −0.34% when squeezed and by +0.33% when stretched, so d ln m/d ln V is 0.34. The net moment doesn't change."]}, "run_times": {"this_property": ["r²SCAN+U relaxation in a fixed cell, 9 runs (24 atoms, 144 k-points, spin-polarised): from 43 s (2 steps) to 7.0 min (7 steps) on 16 vCPUs, summing to 24 min.", "r²SCAN+U single point with band energies, 3 runs (24 atoms, 144 k-points, bands at 37 k-points, spin-polarised): 39 to 55 s each on 16 vCPUs, summing to 2.2 min.", "Together these used 7.1 vCPU-hours."]}}